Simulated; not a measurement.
{"series": "the step X• + H₂ → X–H + H (X is the site's own atom), at the dangling bonds in a stack of Al-doped HfO₂/SiO₂ on Si(001)", "what_changes": "the site", "about": "These values are gathered from the members' own records, and the series may have further members that aren't given here. A pair of members is compared in the methods that have both. The methods disagree on it if two put it in opposite orders, each by more than any stated margin, and it's otherwise too close to tell if one is within that margin. Signs are counted likewise. A percentage is null where the mean size is within the margin. Agreement between methods doesn't show that they're right.", "quantities": [{"quantity": "the barrier from the start, in eV", "methods_and_checks": ["Plane-wave PAW DFT, with waves that fade out about a cutoff of 510 eV and end at 561, the one k-point (¼, ¼, ¼) and 0.01 eV of Gaussian smearing. A learned potential proposed each route, and r²SCAN and HSE06 each relaxed its ends and its elastic band, unless a member's note says otherwise. The other hybrids are single points on HSE06's path, and the other functionals on r²SCAN's. Each member has its own lowest route, so the partner atoms can differ, as well as what the series changes. A route has a start and an end. Each is this route's own local minimum, with the reactants or the products side by side, and their lowest form can lie well under it. A site alone was relaxed once from the clean stack's structure, with no search for lower forms. Against 10 measured activation energies of H₂'s reaction with dangling bonds and of the H's loss, with zero-point terms, HSE06 was 0.35 eV off on average (16% of their size). That missed our marks, but beat predicting no change between like cases. The others' mean misses were: HISS 0.36 eV (17%), r²SCAN 0.39 eV (18%). At the Si and Ge of a channel, its barriers counted from H₂ in the gas were on average 0.33 eV too low (21%), and its energies to free an H atom 0.48 eV too high (18%). Some of the measured barriers count from H₂ dissolved in the oxide, which could move that first error by 0.1 eV (6%) either way. Those are all in Si, SiGe, SiC or SiO₂, and no other material's, passivant's or step's energy was checked."], "members": [{"member": "a dangling bond on Si, backed by two Si and one O, at H101, 0.5 Å into the Si from interface 1, the upper (001) face of Si under SiO₂", "note": "In r²SCAN the end lies under 0.03 eV below the top, and so is hardly a minimum.", "HSE06": 0.92, "HISS": 0.89, "LC-ωPBE": 0.86, "r²SCAN": 0.89, "r²SCAN+rVV10": 0.88, "RPBE": 1.05}, {"member": "a dangling bond on Si, backed by two Si and one O, at H116, 0.4 Å into the Si from interface 4, the lower (001) face of Si under SiO₂", "note": "In HSE06 and r²SCAN the H that is given off ends bonded to Si14, and not as a free atom. In HSE06 and r²SCAN the program warned that an end may lie above its minimum, which would make the barrier from it too low. In HSE06 the path dips at least 0.09 eV under its start on that side of the top, so the barrier from that dip is higher. In r²SCAN the path passes a well of at least 0.28 eV, so it is more than one step, and only one of its tops was climbed. In r²SCAN the path dips at least 0.07 eV under its start on that side of the top, so the barrier from that dip is higher. In r²SCAN another route's start, with the reactants placed otherwise, lies 0.13 eV under this one's, so the barrier from there is that much higher.", "HSE06": 0.77, "HISS": 0.74, "LC-ωPBE": 0.72, "r²SCAN": 0.76, "r²SCAN+rVV10": 0.76, "RPBE": 0.84}], "agreement": {"margin": 0.05, "all methods": {"on_each_member's_sign": {"agree": 2, "disagree": 0}, "on_each_pair's_order": {"agree": 1, "disagree": 0}}, "HISS against HSE06": {"on_each_member's_sign": {"agree": 2, "disagree": 0}, "on_each_pair's_order": {"agree": 1, "disagree": 0}, "mean_difference": -0.03, "mean_absolute_difference_as_percent_of_the_mean_size": 3.6, "mean_absolute_difference_in_changes_between_members_as_percent_of_their_mean_size": 0.0}, "LC-ωPBE against HSE06": {"on_each_member's_sign": {"agree": 2, "disagree": 0}, "on_each_pair's_order": {"agree": 1, "disagree": 0}, "mean_difference": -0.055, "mean_absolute_difference_as_percent_of_the_mean_size": 6.5, "mean_absolute_difference_in_changes_between_members_as_percent_of_their_mean_size": 6.7}, "r²SCAN against HSE06": {"on_each_member's_sign": {"agree": 2, "disagree": 0}, "on_each_pair's_order": {"agree": 1, "disagree": 0}, "mean_difference": -0.02, "mean_absolute_difference_as_percent_of_the_mean_size": 2.4, "mean_absolute_difference_in_changes_between_members_as_percent_of_their_mean_size": 13.3}, "r²SCAN+rVV10 against HSE06": {"on_each_member's_sign": {"agree": 2, "disagree": 0}, "on_each_pair's_order": {"agree": 1, "disagree": 0}, "mean_difference": -0.025, "mean_absolute_difference_as_percent_of_the_mean_size": 3.0, "mean_absolute_difference_in_changes_between_members_as_percent_of_their_mean_size": 20.0}, "RPBE against HSE06": {"on_each_member's_sign": {"agree": 2, "disagree": 0}, "on_each_pair's_order": {"agree": 1, "disagree": 0}, "mean_difference": 0.1, "mean_absolute_difference_as_percent_of_the_mean_size": 11.8, "mean_absolute_difference_in_changes_between_members_as_percent_of_their_mean_size": 40.0}}}, {"quantity": "the reverse barrier, in eV", "methods_and_checks": ["Plane-wave PAW DFT, with waves that fade out about a cutoff of 510 eV and end at 561, the one k-point (¼, ¼, ¼) and 0.01 eV of Gaussian smearing. A learned potential proposed each route, and r²SCAN and HSE06 each relaxed its ends and its elastic band, unless a member's note says otherwise. The other hybrids are single points on HSE06's path, and the other functionals on r²SCAN's. Each member has its own lowest route, so the partner atoms can differ, as well as what the series changes. A route has a start and an end. Each is this route's own local minimum, with the reactants or the products side by side, and their lowest form can lie well under it. A site alone was relaxed once from the clean stack's structure, with no search for lower forms. Against 10 measured activation energies of H₂'s reaction with dangling bonds and of the H's loss, with zero-point terms, HSE06 was 0.35 eV off on average (16% of their size). That missed our marks, but beat predicting no change between like cases. The others' mean misses were: HISS 0.36 eV (17%), r²SCAN 0.39 eV (18%). At the Si and Ge of a channel, its barriers counted from H₂ in the gas were on average 0.33 eV too low (21%), and its energies to free an H atom 0.48 eV too high (18%). Some of the measured barriers count from H₂ dissolved in the oxide, which could move that first error by 0.1 eV (6%) either way. Those are all in Si, SiGe, SiC or SiO₂, and no other material's, passivant's or step's energy was checked."], "members": [{"member": "a dangling bond on Si, backed by two Si and one O, at H101, 0.5 Å into the Si from interface 1, the upper (001) face of Si under SiO₂", "note": "In r²SCAN the end lies under 0.03 eV below the top, and so is hardly a minimum.", "HSE06": 0.04, "HISS": 0.07, "LC-ωPBE": 0.1, "r²SCAN": 0.0, "r²SCAN+rVV10": 0.01, "RPBE": 0.0}, {"member": "a dangling bond on Si, backed by two Si and one O, at H116, 0.4 Å into the Si from interface 4, the lower (001) face of Si under SiO₂", "note": "In HSE06 and r²SCAN the H that is given off ends bonded to Si14, and not as a free atom. In HSE06 and r²SCAN the program warned that an end may lie above its minimum, which would make the barrier from it too low. In HSE06 the path dips at least 0.09 eV under its start on that side of the top, so the barrier from that dip is higher. In r²SCAN the path passes a well of at least 0.28 eV, so it is more than one step, and only one of its tops was climbed. In r²SCAN the path dips at least 0.07 eV under its start on that side of the top, so the barrier from that dip is higher. In r²SCAN another route's start, with the reactants placed otherwise, lies 0.13 eV under this one's, so the barrier from there is that much higher.", "HSE06": 0.94, "HISS": 0.97, "LC-ωPBE": 0.97, "r²SCAN": 0.9, "r²SCAN+rVV10": 0.87, "RPBE": 0.93}], "agreement": {"margin": 0.05, "all methods": {"on_each_member's_sign": {"agree": 1, "disagree": 0, "too_close_to_tell": 1}, "on_each_pair's_order": {"agree": 1, "disagree": 0}}, "HISS against HSE06": {"on_each_member's_sign": {"agree": 1, "disagree": 0, "too_close_to_tell": 1}, "on_each_pair's_order": {"agree": 1, "disagree": 0}, "mean_difference": 0.03, "mean_absolute_difference_as_percent_of_the_mean_size": 6.1, "mean_absolute_difference_in_changes_between_members_as_percent_of_their_mean_size": 0.0}, "LC-ωPBE against HSE06": {"on_each_member's_sign": {"agree": 1, "disagree": 0, "too_close_to_tell": 1}, "on_each_pair's_order": {"agree": 1, "disagree": 0}, "mean_difference": 0.045, "mean_absolute_difference_as_percent_of_the_mean_size": 9.2, "mean_absolute_difference_in_changes_between_members_as_percent_of_their_mean_size": 3.3}, "r²SCAN against HSE06": {"on_each_member's_sign": {"agree": 1, "disagree": 0, "too_close_to_tell": 1}, "on_each_pair's_order": {"agree": 1, "disagree": 0}, "mean_difference": -0.04, "mean_absolute_difference_as_percent_of_the_mean_size": 8.2, "mean_absolute_difference_in_changes_between_members_as_percent_of_their_mean_size": 0.0}, "r²SCAN+rVV10 against HSE06": {"on_each_member's_sign": {"agree": 1, "disagree": 0, "too_close_to_tell": 1}, "on_each_pair's_order": {"agree": 1, "disagree": 0}, "mean_difference": -0.05, "mean_absolute_difference_as_percent_of_the_mean_size": 10.2, "mean_absolute_difference_in_changes_between_members_as_percent_of_their_mean_size": 4.4}, "RPBE against HSE06": {"on_each_member's_sign": {"agree": 1, "disagree": 0, "too_close_to_tell": 1}, "on_each_pair's_order": {"agree": 1, "disagree": 0}, "mean_difference": -0.025, "mean_absolute_difference_as_percent_of_the_mean_size": 5.1, "mean_absolute_difference_in_changes_between_members_as_percent_of_their_mean_size": 3.3}}}, {"quantity": "the reaction energy, in eV", "methods_and_checks": ["Plane-wave PAW DFT, with waves that fade out about a cutoff of 510 eV and end at 561, the one k-point (¼, ¼, ¼) and 0.01 eV of Gaussian smearing. A learned potential proposed each route, and r²SCAN and HSE06 each relaxed its ends and its elastic band, unless a member's note says otherwise. The other hybrids are single points on HSE06's path, and the other functionals on r²SCAN's. Each member has its own lowest route, so the partner atoms can differ, as well as what the series changes. A route has a start and an end. Each is this route's own local minimum, with the reactants or the products side by side, and their lowest form can lie well under it. A site alone was relaxed once from the clean stack's structure, with no search for lower forms. Against 10 measured activation energies of H₂'s reaction with dangling bonds and of the H's loss, with zero-point terms, HSE06 was 0.35 eV off on average (16% of their size). That missed our marks, but beat predicting no change between like cases. The others' mean misses were: HISS 0.36 eV (17%), r²SCAN 0.39 eV (18%). At the Si and Ge of a channel, its barriers counted from H₂ in the gas were on average 0.33 eV too low (21%), and its energies to free an H atom 0.48 eV too high (18%). Some of the measured barriers count from H₂ dissolved in the oxide, which could move that first error by 0.1 eV (6%) either way. Those are all in Si, SiGe, SiC or SiO₂, and no other material's, passivant's or step's energy was checked."], "members": [{"member": "a dangling bond on Si, backed by two Si and one O, at H101, 0.5 Å into the Si from interface 1, the upper (001) face of Si under SiO₂", "note": "In r²SCAN the end lies under 0.03 eV below the top, and so is hardly a minimum.", "HSE06": 0.88, "HISS": 0.82, "LC-ωPBE": 0.76, "r²SCAN": 0.89, "r²SCAN+rVV10": 0.87, "RPBE": 1.05}, {"member": "a dangling bond on Si, backed by two Si and one O, at H116, 0.4 Å into the Si from interface 4, the lower (001) face of Si under SiO₂", "note": "In HSE06 and r²SCAN the H that is given off ends bonded to Si14, and not as a free atom. In HSE06 and r²SCAN the program warned that an end may lie above its minimum, which would make the barrier from it too low. In HSE06 the path dips at least 0.09 eV under its start on that side of the top, so the barrier from that dip is higher. In r²SCAN the path passes a well of at least 0.28 eV, so it is more than one step, and only one of its tops was climbed. In r²SCAN the path dips at least 0.07 eV under its start on that side of the top, so the barrier from that dip is higher. In r²SCAN another route's start, with the reactants placed otherwise, lies 0.13 eV under this one's, so the barrier from there is that much higher.", "HSE06": -0.17, "HISS": -0.22, "LC-ωPBE": -0.25, "r²SCAN": -0.14, "r²SCAN+rVV10": -0.11, "RPBE": -0.08}], "agreement": {"margin": 0.05, "all methods": {"on_each_member's_sign": {"agree": 2, "disagree": 0}, "on_each_pair's_order": {"agree": 1, "disagree": 0}}, "HISS against HSE06": {"on_each_member's_sign": {"agree": 2, "disagree": 0}, "on_each_pair's_order": {"agree": 1, "disagree": 0}, "mean_difference": -0.055, "mean_absolute_difference_as_percent_of_the_mean_size": 10.5, "mean_absolute_difference_in_changes_between_members_as_percent_of_their_mean_size": 1.0}, "LC-ωPBE against HSE06": {"on_each_member's_sign": {"agree": 2, "disagree": 0}, "on_each_pair's_order": {"agree": 1, "disagree": 0}, "mean_difference": -0.1, "mean_absolute_difference_as_percent_of_the_mean_size": 19.0, "mean_absolute_difference_in_changes_between_members_as_percent_of_their_mean_size": 3.8}, "r²SCAN against HSE06": {"on_each_member's_sign": {"agree": 2, "disagree": 0}, "on_each_pair's_order": {"agree": 1, "disagree": 0}, "mean_difference": 0.02, "mean_absolute_difference_as_percent_of_the_mean_size": 3.8, "mean_absolute_difference_in_changes_between_members_as_percent_of_their_mean_size": 1.9}, "r²SCAN+rVV10 against HSE06": {"on_each_member's_sign": {"agree": 2, "disagree": 0}, "on_each_pair's_order": {"agree": 1, "disagree": 0}, "mean_difference": 0.025, "mean_absolute_difference_as_percent_of_the_mean_size": 6.7, "mean_absolute_difference_in_changes_between_members_as_percent_of_their_mean_size": 6.7}, "RPBE against HSE06": {"on_each_member's_sign": {"agree": 2, "disagree": 0}, "on_each_pair's_order": {"agree": 1, "disagree": 0}, "mean_difference": 0.13, "mean_absolute_difference_as_percent_of_the_mean_size": 24.8, "mean_absolute_difference_in_changes_between_members_as_percent_of_their_mean_size": 7.6}}}, {"quantity": "the top's height over the separated reactants, with the site neutral, any molecule in the gas and any carrier at the band edge of Si, in eV", "methods_and_checks": ["Plane-wave PAW DFT, with waves that fade out about a cutoff of 510 eV and end at 561, the one k-point (¼, ¼, ¼) and 0.01 eV of Gaussian smearing. A learned potential proposed each route, and r²SCAN and HSE06 each relaxed its ends and its elastic band, unless a member's note says otherwise. The other hybrids are single points on HSE06's path, and the other functionals on r²SCAN's. Each member has its own lowest route, so the partner atoms can differ, as well as what the series changes. A route has a start and an end. Each is this route's own local minimum, with the reactants or the products side by side, and their lowest form can lie well under it. A site alone was relaxed once from the clean stack's structure, with no search for lower forms. Against 10 measured activation energies of H₂'s reaction with dangling bonds and of the H's loss, with zero-point terms, HSE06 was 0.35 eV off on average (16% of their size). That missed our marks, but beat predicting no change between like cases. The others' mean misses were: HISS 0.36 eV (17%), r²SCAN 0.39 eV (18%). At the Si and Ge of a channel, its barriers counted from H₂ in the gas were on average 0.33 eV too low (21%), and its energies to free an H atom 0.48 eV too high (18%). Some of the measured barriers count from H₂ dissolved in the oxide, which could move that first error by 0.1 eV (6%) either way. Those are all in Si, SiGe, SiC or SiO₂, and no other material's, passivant's or step's energy was checked."], "members": [{"member": "a dangling bond on Si, backed by two Si and one O, at H101, 0.5 Å into the Si from interface 1, the upper (001) face of Si under SiO₂", "note": "In r²SCAN the end lies under 0.03 eV below the top, and so is hardly a minimum.", "HSE06": 1.02, "HISS": 0.98, "LC-ωPBE": 1.0, "r²SCAN": 0.94, "r²SCAN+rVV10": 0.85, "RPBE": 1.22}, {"member": "a dangling bond on Si, backed by two Si and one O, at H116, 0.4 Å into the Si from interface 4, the lower (001) face of Si under SiO₂", "note": "In HSE06 and r²SCAN the H that is given off ends bonded to Si14, and not as a free atom. In HSE06 and r²SCAN the program warned that an end may lie above its minimum, which would make the barrier from it too low. In HSE06 the path dips at least 0.09 eV under its start on that side of the top, so the barrier from that dip is higher. In r²SCAN the path passes a well of at least 0.28 eV, so it is more than one step, and only one of its tops was climbed. In r²SCAN the path dips at least 0.07 eV under its start on that side of the top, so the barrier from that dip is higher. In r²SCAN another route's start, with the reactants placed otherwise, lies 0.13 eV under this one's, so the barrier from there is that much higher.", "HSE06": 1.02, "HISS": 0.96, "LC-ωPBE": 0.97, "r²SCAN": 0.95, "r²SCAN+rVV10": 0.85, "RPBE": 1.32}], "agreement": {"margin": 0.05, "all methods": {"on_each_member's_sign": {"agree": 2, "disagree": 0}, "on_each_pair's_order": {"agree": 0, "disagree": 0, "too_close_to_tell": 1}}, "HISS against HSE06": {"on_each_member's_sign": {"agree": 2, "disagree": 0}, "on_each_pair's_order": {"agree": 0, "disagree": 0, "too_close_to_tell": 1}, "mean_difference": -0.05, "mean_absolute_difference_as_percent_of_the_mean_size": 4.9, "mean_absolute_difference_in_changes_between_members_as_percent_of_their_mean_size": null}, "LC-ωPBE against HSE06": {"on_each_member's_sign": {"agree": 2, "disagree": 0}, "on_each_pair's_order": {"agree": 0, "disagree": 0, "too_close_to_tell": 1}, "mean_difference": -0.035, "mean_absolute_difference_as_percent_of_the_mean_size": 3.4, "mean_absolute_difference_in_changes_between_members_as_percent_of_their_mean_size": null}, "r²SCAN against HSE06": {"on_each_member's_sign": {"agree": 2, "disagree": 0}, "on_each_pair's_order": {"agree": 0, "disagree": 0, "too_close_to_tell": 1}, "mean_difference": -0.075, "mean_absolute_difference_as_percent_of_the_mean_size": 7.4, "mean_absolute_difference_in_changes_between_members_as_percent_of_their_mean_size": null}, "r²SCAN+rVV10 against HSE06": {"on_each_member's_sign": {"agree": 2, "disagree": 0}, "on_each_pair's_order": {"agree": 0, "disagree": 0, "too_close_to_tell": 1}, "mean_difference": -0.17, "mean_absolute_difference_as_percent_of_the_mean_size": 16.7, "mean_absolute_difference_in_changes_between_members_as_percent_of_their_mean_size": null}, "RPBE against HSE06": {"on_each_member's_sign": {"agree": 2, "disagree": 0}, "on_each_pair's_order": {"agree": 0, "disagree": 0, "too_close_to_tell": 1}, "mean_difference": 0.25, "mean_absolute_difference_as_percent_of_the_mean_size": 24.5, "mean_absolute_difference_in_changes_between_members_as_percent_of_their_mean_size": null}}}, {"quantity": "the reaction energy between the separated reactants and products, in eV", "methods_and_checks": ["Plane-wave PAW DFT, with waves that fade out about a cutoff of 510 eV and end at 561, the one k-point (¼, ¼, ¼) and 0.01 eV of Gaussian smearing. A learned potential proposed each route, and r²SCAN and HSE06 each relaxed its ends and its elastic band, unless a member's note says otherwise. The other hybrids are single points on HSE06's path, and the other functionals on r²SCAN's. Each member has its own lowest route, so the partner atoms can differ, as well as what the series changes. A route has a start and an end. Each is this route's own local minimum, with the reactants or the products side by side, and their lowest form can lie well under it. A site alone was relaxed once from the clean stack's structure, with no search for lower forms. Against 10 measured activation energies of H₂'s reaction with dangling bonds and of the H's loss, with zero-point terms, HSE06 was 0.35 eV off on average (16% of their size). That missed our marks, but beat predicting no change between like cases. The others' mean misses were: HISS 0.36 eV (17%), r²SCAN 0.39 eV (18%). At the Si and Ge of a channel, its barriers counted from H₂ in the gas were on average 0.33 eV too low (21%), and its energies to free an H atom 0.48 eV too high (18%). Some of the measured barriers count from H₂ dissolved in the oxide, which could move that first error by 0.1 eV (6%) either way. Those are all in Si, SiGe, SiC or SiO₂, and no other material's, passivant's or step's energy was checked."], "members": [{"member": "a dangling bond on Si, backed by two Si and one O, at H101, 0.5 Å into the Si from interface 1, the upper (001) face of Si under SiO₂", "note": "In r²SCAN the end lies under 0.03 eV below the top, and so is hardly a minimum.", "HSE06": 0.89, "HISS": 0.81, "LC-ωPBE": 0.78, "r²SCAN": 1.01, "r²SCAN+rVV10": 0.99, "RPBE": 1.1}, {"member": "a dangling bond on Si, backed by two Si and one O, at H116, 0.4 Å into the Si from interface 4, the lower (001) face of Si under SiO₂", "note": "In HSE06 and r²SCAN the H that is given off ends bonded to Si14, and not as a free atom. In HSE06 and r²SCAN the program warned that an end may lie above its minimum, which would make the barrier from it too low. In HSE06 the path dips at least 0.09 eV under its start on that side of the top, so the barrier from that dip is higher. In r²SCAN the path passes a well of at least 0.28 eV, so it is more than one step, and only one of its tops was climbed. In r²SCAN the path dips at least 0.07 eV under its start on that side of the top, so the barrier from that dip is higher. In r²SCAN another route's start, with the reactants placed otherwise, lies 0.13 eV under this one's, so the barrier from there is that much higher.", "HSE06": 0.88, "HISS": 0.81, "LC-ωPBE": 0.78, "r²SCAN": 1.01, "r²SCAN+rVV10": 0.98, "RPBE": 1.09}], "agreement": {"margin": 0.05, "all methods": {"on_each_member's_sign": {"agree": 2, "disagree": 0}, "on_each_pair's_order": {"agree": 0, "disagree": 0, "too_close_to_tell": 1}}, "HISS against HSE06": {"on_each_member's_sign": {"agree": 2, "disagree": 0}, "on_each_pair's_order": {"agree": 0, "disagree": 0, "too_close_to_tell": 1}, "mean_difference": -0.075, "mean_absolute_difference_as_percent_of_the_mean_size": 8.5, "mean_absolute_difference_in_changes_between_members_as_percent_of_their_mean_size": null}, "LC-ωPBE against HSE06": {"on_each_member's_sign": {"agree": 2, "disagree": 0}, "on_each_pair's_order": {"agree": 0, "disagree": 0, "too_close_to_tell": 1}, "mean_difference": -0.105, "mean_absolute_difference_as_percent_of_the_mean_size": 11.9, "mean_absolute_difference_in_changes_between_members_as_percent_of_their_mean_size": null}, "r²SCAN against HSE06": {"on_each_member's_sign": {"agree": 2, "disagree": 0}, "on_each_pair's_order": {"agree": 0, "disagree": 0, "too_close_to_tell": 1}, "mean_difference": 0.125, "mean_absolute_difference_as_percent_of_the_mean_size": 14.1, "mean_absolute_difference_in_changes_between_members_as_percent_of_their_mean_size": null}, "r²SCAN+rVV10 against HSE06": {"on_each_member's_sign": {"agree": 2, "disagree": 0}, "on_each_pair's_order": {"agree": 0, "disagree": 0, "too_close_to_tell": 1}, "mean_difference": 0.1, "mean_absolute_difference_as_percent_of_the_mean_size": 11.3, "mean_absolute_difference_in_changes_between_members_as_percent_of_their_mean_size": null}, "RPBE against HSE06": {"on_each_member's_sign": {"agree": 2, "disagree": 0}, "on_each_pair's_order": {"agree": 0, "disagree": 0, "too_close_to_tell": 1}, "mean_difference": 0.21, "mean_absolute_difference_as_percent_of_the_mean_size": 23.7, "mean_absolute_difference_in_changes_between_members_as_percent_of_their_mean_size": null}}}]}